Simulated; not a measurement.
{"formula": "CaPdN", "space_group": "P4_2/mmc", "property": "orbital make-up of the electronic states", "method": {"name": "r²SCAN, with Löwdin's projections of the states", "program": "our DFT code", "known_error": "In our tests on 61 crystals, our DFT code and VASP agreed within 0.05 eV on a centre and 1 point on a share nine times in ten, but another choice of orbitals often changes a share by 10 to 60% of itself, and typically moves a centre by 0.1 eV, or by 0.3 for an early metal's d and 0.7 for a metal's p."}, "notes": ["Our DFT code projects the states on free atoms' orbitals, made orthogonal by Löwdin's method, and our own script averages over energy, so counts and shares are approximate.", "A shell's centre is the mean energy of the middle 80% of its filled states, over all its element's atoms, and its marks are the means around their 10% and 90% points. Its count includes its share of the bonds, so a formally empty shell has one too.", "What a shell has below the lowest energy that is counted, as in the 2s bands of N, O and F, is left out, so its count can be short.", "Energies are from the Fermi level, and states are counted down to −12 eV. A shell may have gaps between its marks, so its centre is a mean and needn't be a level. Weight in a distant band can pull a mark far out, and the centre too.", "Densities of states are of both spins, and are converged to about 5%, except beside narrow peaks and in dips. Those at the Fermi level are averaged over about 0.1 eV, so beside a steep edge they take in its tail.", "The rest of the states lies in shells that aren't named, such as most elements' outer s, or in no orbital, as between the atoms. Most metals' empty p shells aren't projected on, so their neighbours' counts and shares take in part of that weight.", "The empty d shell of Ca is projected on for the shares, and not for the counts.", "The d shell of Ca is wide enough to take in part of the neighbours' states, so its weight at the Fermi level can be too high."], "values": {"filled_shells": {"Pd 4d": {"electrons_per_atom": 8.9, "centre_eV": -3.49, "lower_mark_eV": -5.7, "upper_mark_eV": -1.6}, "N 2p": {"electrons_per_atom": 4.4, "centre_eV": -3.83, "lower_mark_eV": -6.4, "upper_mark_eV": -0.9}}, "states_at_the_fermi_level_per_eV_per_atom": 0.41, "mean_states_per_eV_per_atom_in_ranges_from_the_fermi_level": {"−1.5 to 0 eV": 0.44, "−0.3 to 0 eV": 0.38, "0 to 0.3 eV": 0.5, "0 to 1.5 eV": 0.25}, "shares_at_the_fermi_level_percent": {"N 2p": 42, "Pd 4d": 41, "Ca 3d": 11, "the rest": 6}, "states_at_the_fermi_level_per_eV_per_atom_of_its_element": {"Ca 3d": 0.13, "Pd 4d": 0.5, "N 2p": 0.52}}, "structure": {"cell": {"a": 3.814, "c": 6.862}, "sites": [["Ca", "2e", 0, 0, 0.25], ["Pd", "2b", 0.5, 0.5, 0], ["N", "2c", 0, 0.5, 0]], "relaxed_in": "r²SCAN", "starting_structure": "a calculated one from the Alexandria database"}, "ground_state": {"method": "r²SCAN", "program": "our DFT code", "energy_above_hull_meV_per_atom": 54, "magnetic_order": "none"}, "notes_on_the_results": {"notes": ["Within 1.5 eV of the Fermi level the density of states, per eV and atom and averaged over about 0.1 eV, is highest (0.72) at +0.35 eV. Unaveraged, it is under 0.002, as in a gap or a very light band, from about +0.61 to +0.86 eV."]}, "run_times": {"this_property": ["Our DFT code, r²SCAN single point with density of states, 2 runs (6 atoms, 405 k-points, 2,890-point k-mesh for the density of states): 19 s each on 4 vCPUs (AMD EPYC).", "Of these, the runs added for the analysis of the shells (methods run: r²SCAN) used 76 vCPU-seconds.", "Of these, the runs added for the analysis of the Fermi level (methods run: r²SCAN) used 76 vCPU-seconds.", "A calculation may also rest on runs that weren't added for it."]}}